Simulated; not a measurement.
{"formula": "NH3BH3", "space_group": "Cmc2_1", "property": "lattice thermal conductivity", "of": {"temperature_K": 600}, "method": {"name": "the phonons' Boltzmann equation with three-phonon, four-phonon and isotope scattering, and wave-like tunnelling between branches, on forces from r²SCAN+rVV10", "program": "The DFT code, phono3py 4.13 and FourPhonon 1.3, with our own scripts for the force constants", "known_error": "In our tests near 300 K, some in PBEsol, crystals that were too anharmonic for this method or had imaginary modes came out at 0.3 to 4 times the measured value."}, "notes": ["The crystal is taken as perfectly ordered, and any mixing of its elements on one kind of site, as in a solid solution, would usually lower the conductivity, and greatly if their masses differ widely.", "An element's sites are numbered in the order in which the structure lists them.", "Wavevectors q are in the reciprocal axes of the conventional cell.", "The remaining notes are on the crystal's structure and ground state.", "In a crystal of molecules, the gap in r²SCAN+rVV10 was typically 35 to 45% narrower than by G₀W₀ in our tests."], "caution": "Some of these results are doubtful; see the notes after them.", "values": {"conductivity_W_per_m_K": null}, "structure": {"cell": {"a": 5.98, "b": 6.585, "c": 6.027}, "sites": [["N", "4a", 0, 0.2166, 0], ["H", "4a", 0, 0.2391, 0.3801], ["H", "4a", 0, 0.3065, 0.8618], ["H", "8b", 0.1378, 0.1259, 0.9887], ["H", "8b", 0.1671, 0.4569, 0.2154], ["B", "4a", 0, 0.3506, 0.2189]], "relaxed_in": "r²SCAN+rVV10", "starting_structure": "a calculated one from the Materials Project"}, "ground_state": {"method": "r²SCAN+rVV10", "program": "dft", "energy_above_hull_meV_per_atom": 47, "magnetic_order": "none"}, "notes_on_the_results": {"notes": ["The conductivity isn't settled, since the calculation gives its phonons a mean width of 84.3% of their frequencies, counting none as over 100%, which is too wide for the method, whose limit is 8%. That width may be the method's error, since the crystal has stiff bonds, with phonons up to 3493 cm⁻¹, and where such bonds swing, as in a molecular ion, this method can overstate four-phonon scattering. Without four-phonon scattering, whose calculated rates are unsure once they are so high, the mean width would be 7.9%. The fitted force constants give no imaginary phonon.", "Much of the heat would pass by tunnelling between modes, which this method overestimates in a crystal of weakly bound layers, chains or molecules. The solution itself came to 4.61 W/(m K), as a mean over directions. That and the figures below may be far off, and count as no values. In our tests, crystals that were too anharmonic mostly came out at 0.4 to 0.9 times their measured conductivities, but CuI at 4 times. The force constants were fitted to the forces in 86 randomly displaced supercells, with Born charges found by perturbation theory with r²SCAN.", "By direction, the solution came to 5.40 W/(m K) along a, 4.61 along b and 3.83 along c. The lowest isn't settled, since much of it is tunnelling between modes, which this method overestimates across weakly bound layers or chains. The middle principal value, 4.61, may be too high, since 100% of it is tunnelling between modes, which this method overestimates across weakly bound chains or molecules.", "The heat capacity is 3.09 MJ/(m³ K). In displacements as large as classical thermal motion's, the cubic forces are 22% of the harmonic ones. The strongest bonds set that figure, which says little of a loosely held atom. Over all the modes, most of which carry little heat, the phonons' widths are on average 84.3% of their frequencies, and would be 7.9% without four-phonon scattering. Four-phonon collisions make 94% of the scattering of those that carry the heat.", "Half of the heat is carried by phonons below 45 cm⁻¹, and nine tenths below 96, in a spectrum that reaches 3493 and whose widest gap runs from 2449 to 3384. Half is carried by free paths of over 0.24 nm, in modes that hold 0.23% of the heat capacity. Half is carried by phonons that are faster than 3.4 km/s, and half by those that live longer than 0.06 ps. These medians follow whichever modes still carry the heat, so more scattering can raise them.", "By frequency, 32% of the heat is carried below 40 cm⁻¹, and from there, in steps of 20 cm⁻¹, the shares are 27, 24, 9, 2, 1, 1 and 0%, with 5% above 180. By branch, counted from the lowest at each wavevector, the first 6 carry 25, 27, 42, 0, 0 and 1%, and the other 42 together 5%.", "These are the 8 modes with the largest shares of the heat on this mesh of 490 wavevectors, each with its number of equivalent wavevectors, its frequency, speed and lifetime, and their joint share: branch 3 at q = (0, 0, 1/7), ×2, 36 cm⁻¹, 4.5 km/s, 0.23 ps, 9.0%; branch 2 at q = (0, 0, 1/7), ×2, 31 cm⁻¹, 3.8 km/s, 0.26 ps, 7.2%; branch 3 at q = (1/7, 0, 0), ×2, 43 cm⁻¹, 5.2 km/s, 0.13 ps, 7.0%; branch 3 at q = (0, 1/5, 0), ×2, 44 cm⁻¹, 3.9 km/s, 0.16 ps, 6.3%; branch 3 at q = (0, 1/5, 1/7), ×4, 67 cm⁻¹, 4.7 km/s, 0.06 ps, 5.4%; branch 2 at q = (1/7, 0, 1/7), ×4, 39 cm⁻¹, 3.4 km/s, 0.10 ps, 3.9%; branch 2 at q = (1/7, 1/5, 0), ×4, 44 cm⁻¹, 3.3 km/s, 0.09 ps, 3.8%; branch 1 at q = (1/7, 0, 0), ×2, 23 cm⁻¹, 2.9 km/s, 0.20 ps, 3.1%. The modes nearest Γ also stand for the longer waves that the mesh misses, so their shares, and those of the lowest frequencies, depend on the mesh. The four-phonon rates are sampled at random, so the lifetime and share of a mode that is scattered mostly that way can be far off.", "It would be 12% higher without four-phonon scattering, the same with one isotope of each element, and the same by relaxation times. Tunnelling between modes gives 100% of it, or 4.6 W/(m K), which is left out of the shares of the heat above. In grains of 100 nm, whose walls scatter every phonon, it is 4.61 W/(m K), or 100% as much. That includes 4.6 W/(m K) of tunnelling, which was calculated again with the walls' scattering added to the modes' widths. Of the heat in those grains, tunnelling aside, half is carried below 45 cm⁻¹ and nine tenths below 96, and the lowest three branches carry 94%. Tunnelling isn't calculated again for the mean values without four-phonon scattering and with one isotope of each element, but is held at 4.6 W/(m K).", "By the fitted force constants, the lowest optical mode at Γ is 135 cm⁻¹, moving the atoms mostly along a, with 62% of its kinetic energy on N and 36% on H (27% on H3); and the lowest mode of the waves that double the cell, at q = (1/2, 1/2, 0), is 69 cm⁻¹, with 47% of its kinetic energy on N, 33% on B and 19% on H. A mode can be low because its atoms are heavy, so these shares needn't show which atom is held most loosely.", "At 600 K its phonons are strongly damped. Heat then also shifts their frequencies, which is left out, and can change the value by a third or more. The widths and the four-phonon share may be too high, and the conductivity too low, since the crystal has stiff bonds, with phonons up to 3493 cm⁻¹, and where such bonds swing, as in a molecular ion, this method can overstate four-phonon scattering. Hydrogen's zero-point motion is large, and its effect on the force constants is left out. In our test, r²SCAN gave LiH 1.5 times its measured conductivity, and NaH 3 times a pressed pellet's.", "A separate calculation of its harmonic spectrum, by frozen waves, found no imaginary mode at its own wavevectors.", "The remaining notes are on the crystal's structure and ground state.", "The crystal's relaxation began in space group P2_1 with 16 atoms in the primitive cell, and ended within 0.03 Å of the higher symmetry of space group Cmc2_1."]}, "run_times": {"this_property": ["Drawing of randomly displaced supercells: 2 s on 4 vCPUs (AMD EPYC).", "r²SCAN+rVV10 single point, 74 runs: from 2 s (64 atoms, 2×2×2 k-mesh) to 5 s (80 atoms, 6 k-points) on 16 vCPUs (AMD EPYC), summing to 4.2 min.", "r²SCAN+rVV10 single point, 16 runs (48 atoms): from 3 s (2×2×2 k-mesh) to 5 s (9 k-points) on 4 vCPUs (AMD EPYC), summing to 67 s.", "r²SCAN DFPT permittivity and Born charges with their ground state (16 atoms, 72 k-points, further k-points of its own for the field's response): 5 s on 16 vCPUs (AMD EPYC).", "phono3py and FourPhonon, phonon Boltzmann transport with three-phonon scattering and randomly sampled four-phonon processes, after a fit of force constants to given forces (16 atoms, 490 three-phonon q-points): 3.0 min on 16 vCPUs (AMD EPYC).", "Together these used 2.0 vCPU-hours."]}}